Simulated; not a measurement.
{"series": "on several surfaces: aniline dissociates at a bond to H", "what_changes": "the surface", "about": "These values are gathered from the members' own records, and the series may have further members that aren't given here. A pair of members is compared in the methods that have both. The methods disagree on it if two put it in opposite orders, each by more than any stated margin, and it's otherwise too close to tell if one is within that margin. Signs are counted likewise. A percentage is null where the mean size is within the margin. Agreement between methods doesn't show that they're right.", "quantities": [{"quantity": "the barrier from the lowest earlier minimum on the surface to the saddle, in eV", "methods_and_checks": [{"for": ["bare Co(0001)"], "about": "Plane-wave PAW DFT on slabs in the DFT code, with no zero-point terms. A learned potential proposed the structures, r²SCAN+rVV10 converged them, and any other method is a single point on those. This sort of step missed our check against measurements. Against 10 barriers from the gas to the dissociation of H₂, CH₄ and NH₃ on elemental metals, derived from experiments, r²SCAN+rVV10 was off by 0.34 eV on average (55% of their mean size), and too low in 9. Of 24 differences over 0.3 eV between those cases, r²SCAN+rVV10 had the right sign in 24, and was off by 0.26 eV (35%) on average. Most of the references are for a rigid face, where ours relaxes. That of H₂ on Ru is on the way in from the gas, where ours is a later saddle. No precursor was checked. The methods' agreement is therefore also counted without them."}, {"for": ["bare Cu(111)", "bare Mo(110)", "bare Ru(0001)", "bare W(110)"], "about": "Plane-wave PAW DFT on slabs in the DFT code, with no zero-point terms. A learned potential proposed the structures, r²SCAN+rVV10 converged them, and any other method is a single point on those. This sort of step missed our check against measurements. Against 10 barriers from the gas to the dissociation of H₂, CH₄ and NH₃ on elemental metals, derived from experiments, r²SCAN+rVV10 was off by 0.34 eV on average (55% of their mean size), and too low in 9. Of 24 differences over 0.3 eV between those cases, r²SCAN+rVV10 had the right sign in 24, and was off by 0.26 eV (35%) on average. Most of the references are for a rigid face, where ours relaxes. That of H₂ on Ru is on the way in from the gas, where ours is a later saddle. No precursor was checked. RPBE has no dispersion term, so can put a state that dispersion binds, as it does a large adsorbed molecule, far too high. The methods' agreement is therefore also counted without it."}], "members": [{"member": "bare Co(0001)", "r²SCAN+rVV10": 0.9, "rev-vdW-DF2": 0.84, "RPBE": 0.84}, {"member": "bare Cu(111)", "r²SCAN+rVV10": 1.25, "rev-vdW-DF2": 1.39, "RPBE": 1.79}, {"member": "bare Mo(110)", "r²SCAN+rVV10": 0.92, "rev-vdW-DF2": 0.9, "RPBE": 0.86}, {"member": "bare Ru(0001)", "r²SCAN+rVV10": 0.95, "rev-vdW-DF2": 0.91, "RPBE": 0.9}, {"member": "bare W(110)", "r²SCAN+rVV10": 0.92, "rev-vdW-DF2": 0.89, "RPBE": 0.85}], "agreement": {"margin": 0.03, "rev-vdW-DF2 against r²SCAN+rVV10": {"on_each_member's_sign": {"agree": 5, "disagree": 0}, "on_each_pair's_order": {"agree": 5, "disagree": 0, "too_close_to_tell": 5}, "mean_difference": -0.002, "mean_absolute_difference_as_percent_of_the_mean_size": 5.9, "mean_absolute_difference_in_changes_between_members_as_percent_of_their_mean_size": 57.5}, "RPBE against r²SCAN+rVV10": {"on_each_member's_sign": {"agree": 5, "disagree": 0}, "on_each_pair's_order": {"agree": 5, "disagree": 0, "too_close_to_tell": 5}, "mean_difference": 0.06, "mean_absolute_difference_as_percent_of_the_mean_size": 15.8, "mean_absolute_difference_in_changes_between_members_as_percent_of_their_mean_size": 168.5}}}, {"quantity": "the largest rise on the whole way from the reactants to the products, any desorption included, in eV", "methods_and_checks": [{"for": ["bare Co(0001)"], "about": "Plane-wave PAW DFT on slabs in the DFT code, with no zero-point terms. A learned potential proposed the structures, r²SCAN+rVV10 converged them, and any other method is a single point on those. This sort of step missed our check against measurements. Against 10 barriers from the gas to the dissociation of H₂, CH₄ and NH₃ on elemental metals, derived from experiments, r²SCAN+rVV10 was off by 0.34 eV on average (55% of their mean size), and too low in 9. Of 24 differences over 0.3 eV between those cases, r²SCAN+rVV10 had the right sign in 24, and was off by 0.26 eV (35%) on average. Most of the references are for a rigid face, where ours relaxes. That of H₂ on Ru is on the way in from the gas, where ours is a later saddle. No precursor was checked. The methods' agreement is therefore also counted without them."}, {"for": ["bare Cu(111)", "bare Mo(110)", "bare Ru(0001)", "bare W(110)"], "about": "Plane-wave PAW DFT on slabs in the DFT code, with no zero-point terms. A learned potential proposed the structures, r²SCAN+rVV10 converged them, and any other method is a single point on those. This sort of step missed our check against measurements. Against 10 barriers from the gas to the dissociation of H₂, CH₄ and NH₃ on elemental metals, derived from experiments, r²SCAN+rVV10 was off by 0.34 eV on average (55% of their mean size), and too low in 9. Of 24 differences over 0.3 eV between those cases, r²SCAN+rVV10 had the right sign in 24, and was off by 0.26 eV (35%) on average. Most of the references are for a rigid face, where ours relaxes. That of H₂ on Ru is on the way in from the gas, where ours is a later saddle. No precursor was checked. RPBE has no dispersion term, so can put a state that dispersion binds, as it does a large adsorbed molecule, far too high. The methods' agreement is therefore also counted without it."}], "members": [{"member": "bare Co(0001)", "r²SCAN+rVV10": 0.9, "rev-vdW-DF2": 0.84, "RPBE": 1.07}, {"member": "bare Cu(111)", "r²SCAN+rVV10": 1.25, "rev-vdW-DF2": 1.39, "RPBE": 2.31}, {"member": "bare Mo(110)", "r²SCAN+rVV10": 0.92, "rev-vdW-DF2": 0.9, "RPBE": 0.86}, {"member": "bare Ru(0001)", "r²SCAN+rVV10": 0.95, "rev-vdW-DF2": 0.91, "RPBE": 0.9}, {"member": "bare W(110)", "r²SCAN+rVV10": 0.92, "rev-vdW-DF2": 0.89, "RPBE": 0.85}], "agreement": {"margin": 0.03, "rev-vdW-DF2 against r²SCAN+rVV10": {"on_each_member's_sign": {"agree": 5, "disagree": 0}, "on_each_pair's_order": {"agree": 5, "disagree": 0, "too_close_to_tell": 5}, "mean_difference": -0.002, "mean_absolute_difference_as_percent_of_the_mean_size": 5.9, "mean_absolute_difference_in_changes_between_members_as_percent_of_their_mean_size": 57.5}, "RPBE against r²SCAN+rVV10": {"on_each_member's_sign": {"agree": 5, "disagree": 0}, "on_each_pair's_order": {"agree": 4, "disagree": 1, "too_close_to_tell": 5}, "mean_difference": 0.21, "mean_absolute_difference_as_percent_of_the_mean_size": 28.5, "mean_absolute_difference_in_changes_between_members_as_percent_of_their_mean_size": 341.1}}}, {"quantity": "the saddle's energy from the gas, in eV", "methods_and_checks": [{"for": ["bare Co(0001)"], "about": "Plane-wave PAW DFT on slabs in the DFT code, with no zero-point terms. A learned potential proposed the structures, r²SCAN+rVV10 converged them, and any other method is a single point on those. This sort of step missed our check against measurements. Against 10 barriers from the gas to the dissociation of H₂, CH₄ and NH₃ on elemental metals, derived from experiments, r²SCAN+rVV10 was off by 0.34 eV on average (55% of their mean size), and too low in 9. Of 24 differences over 0.3 eV between those cases, r²SCAN+rVV10 had the right sign in 24, and was off by 0.26 eV (35%) on average. Most of the references are for a rigid face, where ours relaxes. That of H₂ on Ru is on the way in from the gas, where ours is a later saddle. No precursor was checked. The methods' agreement is therefore also counted without them."}, {"for": ["bare Cu(111)", "bare Mo(110)", "bare Ru(0001)", "bare W(110)"], "about": "Plane-wave PAW DFT on slabs in the DFT code, with no zero-point terms. A learned potential proposed the structures, r²SCAN+rVV10 converged them, and any other method is a single point on those. This sort of step missed our check against measurements. Against 10 barriers from the gas to the dissociation of H₂, CH₄ and NH₃ on elemental metals, derived from experiments, r²SCAN+rVV10 was off by 0.34 eV on average (55% of their mean size), and too low in 9. Of 24 differences over 0.3 eV between those cases, r²SCAN+rVV10 had the right sign in 24, and was off by 0.26 eV (35%) on average. Most of the references are for a rigid face, where ours relaxes. That of H₂ on Ru is on the way in from the gas, where ours is a later saddle. No precursor was checked. RPBE has no dispersion term, so can put a state that dispersion binds, as it does a large adsorbed molecule, far too high. The methods' agreement is therefore also counted without it."}], "members": [{"member": "bare Co(0001)", "r²SCAN+rVV10": -1.19, "rev-vdW-DF2": -0.98, "RPBE": 1.07}, {"member": "bare Cu(111)", "r²SCAN+rVV10": 0.07, "rev-vdW-DF2": 0.54, "RPBE": 2.31}, {"member": "bare Mo(110)", "r²SCAN+rVV10": -2.55, "rev-vdW-DF2": -2.26, "RPBE": -0.42}, {"member": "bare Ru(0001)", "r²SCAN+rVV10": -2.53, "rev-vdW-DF2": -2.12, "RPBE": 0.02}, {"member": "bare W(110)", "r²SCAN+rVV10": -2.77, "rev-vdW-DF2": -2.31, "RPBE": -0.48}], "agreement": {"margin": 0.03, "rev-vdW-DF2 against r²SCAN+rVV10": {"on_each_member's_sign": {"agree": 5, "disagree": 0}, "on_each_pair's_order": {"agree": 9, "disagree": 0, "too_close_to_tell": 1}, "mean_difference": 0.368, "mean_absolute_difference_as_percent_of_the_mean_size": 20.2, "mean_absolute_difference_in_changes_between_members_as_percent_of_their_mean_size": 9.8}, "RPBE against r²SCAN+rVV10": {"on_each_member's_sign": {"agree": 3, "disagree": 1, "too_close_to_tell": 1}, "on_each_pair's_order": {"agree": 9, "disagree": 0, "too_close_to_tell": 1}, "mean_difference": 2.29, "mean_absolute_difference_as_percent_of_the_mean_size": 125.9, "mean_absolute_difference_in_changes_between_members_as_percent_of_their_mean_size": 12.6}}}, {"quantity": "the adsorption energy, in eV", "methods_and_checks": [{"for": ["bare Co(0001)"], "about": "Plane-wave PAW DFT on slabs in the DFT code, with no zero-point terms. A learned potential proposed the structures, r²SCAN+rVV10 converged them, and any other method is a single point on those. This sort of step missed our check against measurements. Against 10 barriers from the gas to the dissociation of H₂, CH₄ and NH₃ on elemental metals, derived from experiments, r²SCAN+rVV10 was off by 0.34 eV on average (55% of their mean size), and too low in 9. Of 24 differences over 0.3 eV between those cases, r²SCAN+rVV10 had the right sign in 24, and was off by 0.26 eV (35%) on average. Most of the references are for a rigid face, where ours relaxes. That of H₂ on Ru is on the way in from the gas, where ours is a later saddle. No precursor was checked. The methods' agreement is therefore also counted without them."}, {"for": ["bare Cu(111)", "bare Mo(110)", "bare Ru(0001)", "bare W(110)"], "about": "Plane-wave PAW DFT on slabs in the DFT code, with no zero-point terms. A learned potential proposed the structures, r²SCAN+rVV10 converged them, and any other method is a single point on those. This sort of step missed our check against measurements. Against 10 barriers from the gas to the dissociation of H₂, CH₄ and NH₃ on elemental metals, derived from experiments, r²SCAN+rVV10 was off by 0.34 eV on average (55% of their mean size), and too low in 9. Of 24 differences over 0.3 eV between those cases, r²SCAN+rVV10 had the right sign in 24, and was off by 0.26 eV (35%) on average. Most of the references are for a rigid face, where ours relaxes. That of H₂ on Ru is on the way in from the gas, where ours is a later saddle. No precursor was checked. RPBE has no dispersion term, so can put a state that dispersion binds, as it does a large adsorbed molecule, far too high. The methods' agreement is therefore also counted without it."}], "members": [{"member": "bare Co(0001)", "r²SCAN+rVV10": -2.08, "rev-vdW-DF2": -1.82, "RPBE": 0.23}, {"member": "bare Cu(111)", "r²SCAN+rVV10": -1.18, "rev-vdW-DF2": -0.86, "RPBE": 0.53}, {"member": "bare Mo(110)", "r²SCAN+rVV10": -3.47, "rev-vdW-DF2": -3.16, "RPBE": -1.28}, {"member": "bare Ru(0001)", "r²SCAN+rVV10": -3.48, "rev-vdW-DF2": -3.03, "RPBE": -0.88}, {"member": "bare W(110)", "r²SCAN+rVV10": -3.68, "rev-vdW-DF2": -3.2, "RPBE": -1.34}], "agreement": {"margin": 0.03, "rev-vdW-DF2 against r²SCAN+rVV10": {"on_each_member's_sign": {"agree": 5, "disagree": 0}, "on_each_pair's_order": {"agree": 9, "disagree": 0, "too_close_to_tell": 1}, "mean_difference": 0.364, "mean_absolute_difference_as_percent_of_the_mean_size": 13.1, "mean_absolute_difference_in_changes_between_members_as_percent_of_their_mean_size": 9.1}, "RPBE against r²SCAN+rVV10": {"on_each_member's_sign": {"agree": 3, "disagree": 2}, "on_each_pair's_order": {"agree": 9, "disagree": 0, "too_close_to_tell": 1}, "mean_difference": 2.23, "mean_absolute_difference_as_percent_of_the_mean_size": 80.3, "mean_absolute_difference_in_changes_between_members_as_percent_of_their_mean_size": 30.2}}}, {"quantity": "the reaction energy, in eV", "methods_and_checks": [{"for": ["bare Co(0001)"], "about": "Plane-wave PAW DFT on slabs in the DFT code, with no zero-point terms. A learned potential proposed the structures, r²SCAN+rVV10 converged them, and any other method is a single point on those. This sort of step missed our check against measurements. Against 10 barriers from the gas to the dissociation of H₂, CH₄ and NH₃ on elemental metals, derived from experiments, r²SCAN+rVV10 was off by 0.34 eV on average (55% of their mean size), and too low in 9. Of 24 differences over 0.3 eV between those cases, r²SCAN+rVV10 had the right sign in 24, and was off by 0.26 eV (35%) on average. Most of the references are for a rigid face, where ours relaxes. That of H₂ on Ru is on the way in from the gas, where ours is a later saddle. No precursor was checked. The methods' agreement is therefore also counted without them."}, {"for": ["bare Cu(111)", "bare Mo(110)", "bare Ru(0001)", "bare W(110)"], "about": "Plane-wave PAW DFT on slabs in the DFT code, with no zero-point terms. A learned potential proposed the structures, r²SCAN+rVV10 converged them, and any other method is a single point on those. This sort of step missed our check against measurements. Against 10 barriers from the gas to the dissociation of H₂, CH₄ and NH₃ on elemental metals, derived from experiments, r²SCAN+rVV10 was off by 0.34 eV on average (55% of their mean size), and too low in 9. Of 24 differences over 0.3 eV between those cases, r²SCAN+rVV10 had the right sign in 24, and was off by 0.26 eV (35%) on average. Most of the references are for a rigid face, where ours relaxes. That of H₂ on Ru is on the way in from the gas, where ours is a later saddle. No precursor was checked. RPBE has no dispersion term, so can put a state that dispersion binds, as it does a large adsorbed molecule, far too high. The methods' agreement is therefore also counted without it."}], "members": [{"member": "bare Co(0001)", "r²SCAN+rVV10": -2.29, "rev-vdW-DF2": -1.83, "RPBE": 0.34}, {"member": "bare Cu(111)", "r²SCAN+rVV10": -0.79, "rev-vdW-DF2": -0.26, "RPBE": 1.31}, {"member": "bare Mo(110)", "r²SCAN+rVV10": -4.07, "rev-vdW-DF2": -3.67, "RPBE": -1.67}, {"member": "bare Ru(0001)", "r²SCAN+rVV10": -3.53, "rev-vdW-DF2": -3.02, "RPBE": -0.89}, {"member": "bare W(110)", "r²SCAN+rVV10": -4.29, "rev-vdW-DF2": -3.72, "RPBE": -1.76}], "agreement": {"margin": 0.03, "rev-vdW-DF2 against r²SCAN+rVV10": {"on_each_member's_sign": {"agree": 5, "disagree": 0}, "on_each_pair's_order": {"agree": 10, "disagree": 0}, "mean_difference": 0.494, "mean_absolute_difference_as_percent_of_the_mean_size": 16.5, "mean_absolute_difference_in_changes_between_members_as_percent_of_their_mean_size": 4.7}, "RPBE against r²SCAN+rVV10": {"on_each_member's_sign": {"agree": 3, "disagree": 2}, "on_each_pair's_order": {"agree": 10, "disagree": 0}, "mean_difference": 2.46, "mean_absolute_difference_as_percent_of_the_mean_size": 82.2, "mean_absolute_difference_in_changes_between_members_as_percent_of_their_mean_size": 14.9}}}]}